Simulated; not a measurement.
{"formula": "C4H8CuF2N2O2", "space_group": "P2_1/c", "property": "lattice thermal conductivity", "of": {"temperature_K": 600}, "method": {"name": "the phonons' Boltzmann equation with three-phonon, four-phonon and isotope scattering but none by spins, and wave-like tunnelling between branches, on forces from r²SCAN+rVV10", "program": "The DFT code, phono3py 4.13 and FourPhonon 1.3, with our own scripts for the force constants", "known_error": "In our tests near 300 K, some in PBEsol, crystals that were too anharmonic for this method or had imaginary modes came out at 0.3 to 4 times the measured value."}, "notes": ["The forces are those of the antiferromagnetic state that was calculated, at 0 K. Heat that the spins carry is left out, and so is their scattering of phonons. That scattering would lower the lattice's part, above all where the spins are disordered. In our test at 300 K, MnF₂, MnO and MnTe, and NiO and Fe₂O₃ with a U, came out at 0.7 to 1.4 times their measured conductivities, but Cr₂O₃ at 3.4 times.", "An element's sites are numbered in the order in which the structure lists them.", "Wavevectors q are in the reciprocal axes of the conventional cell.", "The remaining notes are on the crystal's structure and ground state.", "r²SCAN binds monovalent Cu in oxides too weakly against divalent Cu and the metal, by about 0.1 eV for each Cu atom in our test against measurement. So it makes Cu₂O unstable against CuO and Cu, though the real one is stable.", "Without a U, the gap in r²SCAN+rVV10 of a compound with moments on an open d shell can be several times too narrow.", "r²SCAN+rVV10 can choose the wrong magnetic order, or give one to a crystal that really has none."], "caution": "Some of these results are doubtful; see the notes after them.", "values": {"conductivity_W_per_m_K": null}, "structure": {"cell": {"a": 7.511, "b": 7.39, "c": 6.753, "beta": 114.87}, "sites": [["N", "4e", 0.3212, 0.0335, 1.0089], ["H", "4e", 0.0483, 0.1152, 0.3652], ["H", "4e", 0.1051, 0.5908, 0.89], ["H", "4e", 0.2496, 0.1807, 0.7247], ["H", "4e", 0.4274, 0.6195, 0.7913], ["Cu", "2a", 0, 0, 0], ["C", "4e", 0.3614, 0.0993, 0.8481], ["C", "4e", 0.4601, 0.5659, 0.6607], ["O", "4e", 0.1173, 0.0219, 0.3172], ["F", "4e", 0.0594, 0.7426, 0.034]], "relaxed_in": "r²SCAN+rVV10", "starting_structure": "a measured one from the Crystallography Open Database"}, "ground_state": {"method": "r²SCAN+rVV10", "program": "dft", "energy_above_hull_meV_per_atom": 206, "magnetic_order": "antiferromagnetic"}, "notes_on_the_results": {"notes": ["The conductivity isn't settled, since the calculation gives its phonons a mean width of 33.9% of their frequencies, counting none as over 100%, which is too wide for the method, whose limit is 8%. That width may be the method's error, since the crystal has stiff bonds, with phonons up to 3342 cm⁻¹, and where such bonds swing, as in a molecular ion, this method can overstate four-phonon scattering. Without four-phonon scattering, whose calculated rates are unsure once they are so high, the mean width would be 6.6%. The fitted force constants give no imaginary phonon.", "Much of the heat would pass by tunnelling between modes, which this method overestimates in a crystal of weakly bound layers, chains or molecules. The solution itself came to 1.85 W/(m K), as a mean over directions. That and the figures below may be far off, and count as no values. In our tests, crystals that were too anharmonic mostly came out at 0.4 to 0.9 times their measured conductivities, but CuI at 4 times. The force constants were fitted to the forces in 70 randomly displaced supercells, with Born charges found by perturbation theory with PBEsol+U, on the crystal as relaxed in that, with a U of 7 eV on Cu.", "By direction, the solution came to 1.80 W/(m K) along a, 1.67 along b and 2.42 along c, and its principal values are 1.43, 1.67 and 2.46. The lowest lies 12° from the normal to b and c. The lowest isn't settled, since much of it is tunnelling between modes, which this method overestimates across weakly bound layers or chains. The middle principal value, 1.67, may be too high, since 92% of it is tunnelling between modes, which this method overestimates across weakly bound chains or molecules.", "The heat capacity is 3.05 MJ/(m³ K). In displacements as large as classical thermal motion's, the cubic forces are 22% of the harmonic ones. The strongest bonds set that figure, which says little of a loosely held atom. Over all the modes, most of which carry little heat, the phonons' widths are on average 33.9% of their frequencies, and would be 6.6% without four-phonon scattering. Four-phonon collisions make 44% of the scattering of those that carry the heat.", "Half of the heat is carried by phonons below 47 cm⁻¹, and nine tenths below 289, in a spectrum that reaches 3342 and whose widest gap runs from 1715 to 3117. Half is carried by free paths of over 1.1 nm, in modes that hold 0.89% of the heat capacity. Half is carried by phonons that are faster than 1.9 km/s, and half by those that live longer than 0.49 ps. These medians follow whichever modes still carry the heat, so more scattering can raise them.", "By frequency, in steps of 50 cm⁻¹ from zero, the shares of the heat are 54, 12, 7, 6, 5, 7, 3 and 1%, with 5% above 400. By branch, counted from the lowest at each wavevector, the first 6 carry 24, 19, 18, 2, 1 and 1%, and the other 108 together 36%.", "These are the 8 modes with the largest shares of the heat on this mesh of 125 wavevectors, each with its number of equivalent wavevectors, its frequency, speed and lifetime, and their joint share: branch 1 at q = (1/5, 0, 0), ×2, 20 cm⁻¹, 1.9 km/s, 5.3 ps, 4.9%; branch 3 at q = (0, 0, 1/5), ×2, 42 cm⁻¹, 4.0 km/s, 1.2 ps, 4.9%; branch 3 at q = (1/5, 0, 0), ×2, 34 cm⁻¹, 3.7 km/s, 1.2 ps, 4.1%; branch 2 at q = (1/5, 0, 0), ×2, 21 cm⁻¹, 2.2 km/s, 2.9 ps, 3.6%; branch 2 at q = (1/5, 1/5, 0), ×4, 31 cm⁻¹, 2.5 km/s, 1.3 ps, 3.5%; branch 1 at q = (0, 1/5, 0), ×2, 17 cm⁻¹, 1.8 km/s, 4.2 ps, 3.1%; branch 1 at q = (0, 0, 1/5), ×2, 20 cm⁻¹, 2.1 km/s, 2.1 ps, 2.4%; branch 1 at q = (1/5, 1/5, 0), ×4, 29 cm⁻¹, 2.2 km/s, 0.98 ps, 2.0%. The modes nearest Γ also stand for the longer waves that the mesh misses, so their shares, and those of the lowest frequencies, depend on the mesh. The four-phonon rates are sampled at random, so the lifetime and share of a mode that is scattered mostly that way can be far off.", "It would be 16% higher without four-phonon scattering, the same with one isotope of each element, and the same by relaxation times, which treat every collision as resisting the flow. Tunnelling between modes gives 92% of it, or 1.7 W/(m K), which is left out of the shares of the heat above. In grains of 100 nm, whose walls scatter every phonon, it is 1.85 W/(m K), or 100% as much. That includes 1.7 W/(m K) of tunnelling, which was calculated again with the walls' scattering added to the modes' widths. Of the heat in those grains, tunnelling aside, half is carried below 47 cm⁻¹ and nine tenths below 292, and the lowest three branches carry 60%. Tunnelling isn't calculated again for the mean values without four-phonon scattering and with one isotope of each element, but is held at 1.7 W/(m K).", "By the fitted force constants, the lowest optical mode at Γ is 68 cm⁻¹, with 38% of its kinetic energy on C (35% on C2), 22% on F, 21% on N and 11% on H; and the lowest mode of the waves that double the cell, at q = (0, 1/2, 0), is 38 cm⁻¹, with 26% of its kinetic energy on Cu, 21% on F, 21% on C (12% on C2), 14% on N and 14% on O. Under 40 cm⁻¹ the fit can be off by tens of cm⁻¹, and can hide a weak instability. A mode can be low because its atoms are heavy, so these shares needn't show which atom is held most loosely.", "At 600 K its phonons are strongly damped. Heat then also shifts their frequencies, which is left out, and can change the value by a third or more. The widths and the four-phonon share may be too high, and the conductivity too low, since the crystal has stiff bonds, with phonons up to 3342 cm⁻¹, and where such bonds swing, as in a molecular ion, this method can overstate four-phonon scattering. Hydrogen's zero-point motion is large, and its effect on the force constants is left out. In our test, r²SCAN gave LiH 1.5 times its measured conductivity, and NaH 3 times a pressed pellet's.", "A separate calculation of its harmonic spectrum, by frozen waves, found no imaginary mode at its own wavevectors.", "The remaining notes are on the crystal's structure and ground state.", "Its volume ends 8% smaller than in the measured structure from which it began. The calculation leaves out thermal and zero-point expansion.", "Started from a learned potential's guess instead, DFT relaxes the crystal into another form, with space group P2_1/c and 8.69 Å³ per atom, which is 6 meV per atom lower, and which the energy above the hull doesn't count."]}, "run_times": {"this_property": ["Drawing of randomly displaced supercells: 7 s on 4 vCPUs (Intel Xeon).", "r²SCAN+rVV10 single point, 74 runs (spin-polarised): from 33 s (114 atoms, 9 k-points) to 3.7 min (190 atoms, 12 k-points) on 16 vCPUs (Intel Xeon), summing to 84 min.", "PBEsol+U single point, 2 runs (38 atoms, 36 k-points, spin-polarised): 12 to 18 s each on 16 vCPUs (Intel Xeon).", "PBEsol+U search for the lowest filling of the orbitals (38 atoms, 8 k-points, spin-polarised, light settings): 17 s on 4 vCPUs (Intel Xeon).", "PBEsol+U relaxation, 3 runs (38 atoms, spin-polarised): from 29 s (36 k-points, 2 steps) to 54 s (36 k-points, 16 steps) on 16 vCPUs (Intel Xeon), summing to 2.2 min.", "PBEsol+U single point with band energies, 2 runs (38 atoms, 120 k-points, spin-polarised): 35 s (bands at 58 k-points) and 60 s (bands at 105 k-points) on 16 vCPUs (Intel Xeon).", "PBEsol+U DFPT permittivity and Born charges with their ground state (38 atoms, 48 k-points, further k-points of its own for the field's response, spin-polarised): 87 s on 16 vCPUs (Intel Xeon).", "phono3py and FourPhonon, phonon Boltzmann transport with three-phonon scattering and randomly sampled four-phonon processes, after a fit of force constants to given forces (38 atoms, 125 three-phonon q-points): 11 min on 16 vCPUs (AMD EPYC).", "Together these used 27 vCPU-hours."]}}